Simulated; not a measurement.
{"reaction": "PEt3 + HF → PEt2F + C2H6", "what": "Exchange of Et in triethylphosphine with HF, in the gas", "ligands": {"Et": "ethyl"}, "about": "Each species is calculated as one uncharged molecule in vacuum, in its lowest form found, whatever its form in a real solid, liquid or vapour. Molecules are chosen to fill series, and some have never been made.", "series": ["Exchange of Et in MEt3 with HF, in the gas", "Exchange of X in PX3 with HF, in the gas", "Exchange of Et in PEt3 with a co-reactant, in the gas"], "method": {"program": "The DFT code, in Gaussian basis sets, with all electrons and scalar relativity (X2C).", "structures": "Shapes, conformers and spins were searched with the learned potential OrbMol-v2. The lowest few of each spin were then relaxed in PBE0-D3(BJ), which also gave the harmonic vibrations. That used x2c-TZVPPall on C and H, and the energies' basis on other atoms.", "energies": "Single points on those structures, each with a search for lower electronic states, in x2c-TZVPPall (quadruple zeta from K on) with added diffuse functions, and with no counterpoise correction. Open shells are unrestricted, and so is a singlet where that lowers it. Each species has the spin that is lowest in ωB97M-V, which is the main method. ωB97M(2) is a double hybrid.", "CCSD(T)": "On restricted Hartree–Fock orbitals, in x2c-TZVPPall, plus MP2's change on going to x2c-QZVPPall with added diffuse functions. Hf to Hg instead have cc-pwCVTZ-PP and cc-pwCVQZ-PP, with core potentials. The valence is correlated, with any shells just under it, and the rest is frozen. It isn't extrapolated to a complete basis.", "thermal_terms": "An ideal gas at 1 bar, of rigid rotors with PBE0-D3(BJ)'s unscaled harmonic vibrations. The entropy of modes under about 100 cm⁻¹ is damped by Grimme's formula. Only one conformer counts, so entropies and free energies of floppy molecules are rough. All the methods share these terms, and the spin–orbit shift.", "charges_and_bond_orders": "Intrinsic charges and spin populations come from the DFT code's own form of intrinsic atomic orbitals, and bond orders are Wiberg–Mayer indices in similar orbitals.", "spin_orbit_coupling": "Only degenerate radicals' first-order lowering is counted, from their PBE0 orbitals, or for a free atom from the DFT code's built-in PBE atom."}, "check_against_measurements": "On 30 measured exchange enthalpies (nearly all the mean, per ligand, of replacing all of a centre's halides, methyls or hydrides with HF or water), ωB97M-V is off by a mean of 5 kJ/mol (11%), and passes the marks that were set beforehand. Its changes between like molecules are 19% off, and 58 of the 58 clear ones have the right sign. The other methods' mean errors are PBE0-D3(BJ) 15% on 32, r²SCAN-D4 10% on 32, ωB97M(2) 9.7%, CCSD(T) 7.6%. Cases that the two ωB97M functionals were probably fitted to don't count for those.", "check_of_the_search": "Of 139 random reactions that were searched again, with 2.5 times the effort and other random starts, 0 of 263 species and 2 of 32 saddles came out over 4 kJ/mol lower. The largest fall in a barrier was 41 kJ/mol (13%). The reaction enthalpies moved by a mean of 0.1 kJ/mol (0.04%). That leaves out 1 whose repeat hadn't ended.", "products_less_reactants": {"enthalpy_at_298_K_kJ_per_mol": {"ωB97M-V": -65.4, "PBE0-D3(BJ)": -54.2, "r²SCAN-D4": -66.7, "ωB97M(2)": -61.3, "CCSD(T)": -55.3}, "agreement": "The 5 values agree on its sign. They span 12 kJ/mol, or 19% of ωB97M-V's.", "its_parts_kJ_per_mol": {"ωB97M-V electronic energy": -66.5, "spin–orbit shift": 0.0, "PBE0-D3(BJ) zero-point energy": 3.8, "heating to 298 K": -2.7}, "PBE0-D3(BJ)_entropy_at_298_K_J_per_mol_K": 17, "ωB97M-V_Gibbs_energy_at_1_bar_kJ_per_mol": {"298 K": -70, "500 K": -74, "700 K": -77}, "D3(BJ)_dispersion's_part_of_PBE0's_value_kJ_per_mol": 10.7}, "barrier": {"path": "One step, in the reactant's spin, in which one molecule of the co-reactant binds to the centre, and passes a hydrogen to the leaving ligand's donor atom. No other mechanism was searched, and one may be faster. Any complex of the two reactants isn't calculated here. Where a Lewis acid meets a base such as NH3 or H2O, the barrier from their complex can be higher by 100 kJ/mol or more.", "search": "It's the lowest found in 32 tries with the learned potential OrbMol-v2, refined in PBE0-D3(BJ). Only the potential's own saddle, which lies close by, was followed downhill to both sides.", "check_against_measurements": "This kind of step is unchecked, as the check had no such case. A check on 9 measured activation energies (of β-hydride elimination from alkyls of B, Al and Ga, and of the decay of SiH4, Si2H6 and GeH4) missed its marks, as only 5 gave a saddle in PBE0. With ωB97M-V added for such saddles, 9 of the same cases give one, and ωB97M-V is off by a mean of 10 kJ/mol (6.3%), and most on Si2H6, whose saddle lies under its products. Its changes between like molecules are 83% off, and too few are clear for a verdict.", "from_the_separate_reactants_to_the_saddle_without_tunnelling": {"enthalpy_at_298_K_kJ_per_mol": {"ωB97M-V": 240.5, "PBE0-D3(BJ)": 238.2, "r²SCAN-D4": 220.7, "ωB97M(2)": 248.3, "CCSD(T)": 257.8}, "agreement": "The 5 values agree on its sign. They span 37 kJ/mol, or 15% of ωB97M-V's.", "its_parts_kJ_per_mol": {"ωB97M-V electronic energy": 247.9, "spin–orbit shift": 0.0, "PBE0-D3(BJ) zero-point energy": -2.7, "heating to 298 K": -4.7}, "PBE0-D3(BJ)_entropy_at_298_K_J_per_mol_K": -136, "ωB97M-V_Gibbs_energy_at_1_bar_kJ_per_mol": {"298 K": 281, "500 K": 309, "700 K": 337}, "D3(BJ)_dispersion's_part_of_PBE0's_value_kJ_per_mol": -5.7}, "saddle_in_PBE0-D3(BJ)": {"imaginary_wavenumber_cm⁻¹": 676, "breaking": [{"bond": "F–H", "length_Å": 1.384, "order": 0.17}, {"bond": "P–C", "length_Å": 2.388, "order": 0.34}], "forming": [{"bond": "C–H", "length_Å": 1.226, "order": 0.54}, {"bond": "P–F", "length_Å": 2.132, "order": 0.23}], "moving_hydrogen's_intrinsic_charge_e": 0.28, "centre's_intrinsic_charge_e": 0.79, "atoms_Å": "P 0.000 0.000 0.000; C 2.243 -0.369 -1.676; C 1.109 -1.097 -0.975; H 1.846 0.370 -2.369; H 2.863 -1.078 -2.228; H 2.885 0.145 -0.958; H 0.479 -1.620 -1.700; H 1.490 -1.856 -0.287; C 0.684 -1.219 2.321; C -0.435 -1.290 1.285; H 1.659 -1.469 1.896; H 0.497 -1.920 3.137; H 0.761 -0.219 2.753; H -1.383 -1.036 1.760; H -0.520 -2.297 0.869; C -3.085 0.493 0.117; C -2.233 -0.415 -0.739; H -2.709 0.573 1.138; H -4.111 0.122 0.173; H -3.111 1.499 -0.302; H -2.158 -1.437 -0.387; H -2.619 -0.464 -1.766; F -0.320 0.920 -1.897; H -1.274 0.165 -1.235"}}, "rates": {"method": "Transition-state theory for this one path, with no tunnelling or recrossing, for a free precursor molecule in 100 Pa of the co-reactant. It's capped where the step or its reverse would outrun the collisions of hard spheres 5 Å across. Where the two bind by over about 90 kJ/mol, most of the precursor can be held as their complex, and reacts more slowly than this. It's the forward rate alone, in the high-pressure limit, so a small molecule at a reactor's pressure can be far slower, and a surface far faster. The rates aren't checked against measurements, and an error of 10 kJ/mol changes one 8-fold at 300 °C. The methods share their entropies, whose error can be tenfold too, and isn't in the spread.", "200 °C": {"log10_of_the_rate_per_s": {"ωB97M-V": -23.7, "PBE0-D3(BJ)": -23.5, "r²SCAN-D4": -21.5, "ωB97M(2)": -24.6, "CCSD(T)": -25.6}, "spread_across_methods_in_powers_of_ten": 4.1, "in_ωB97M-V": {"set_by": "the saddle", "ΔH_kJ_per_mol": 240, "log10_of_the_prefactor_of_exp(−ΔH/RT)_per_s": 2.8}}, "300 °C": {"log10_of_the_rate_per_s": {"ωB97M-V": -19.0, "PBE0-D3(BJ)": -18.8, "r²SCAN-D4": -17.2, "ωB97M(2)": -19.7, "CCSD(T)": -20.6}, "spread_across_methods_in_powers_of_ten": 3.4, "in_ωB97M-V": {"set_by": "the saddle", "ΔH_kJ_per_mol": 240, "log10_of_the_prefactor_of_exp(−ΔH/RT)_per_s": 2.9}}, "400 °C": {"log10_of_the_rate_per_s": {"ωB97M-V": -15.7, "PBE0-D3(BJ)": -15.5, "r²SCAN-D4": -14.2, "ωB97M(2)": -16.3, "CCSD(T)": -17.0}, "spread_across_methods_in_powers_of_ten": 2.9, "in_ωB97M-V": {"set_by": "the saddle", "ΔH_kJ_per_mol": 240, "log10_of_the_prefactor_of_exp(−ΔH/RT)_per_s": 3.0}}}, "species": [{"species": "PEt3", "name": "triethylphosphine", "formula": "C6H15P", "spin": "singlet", "starts_relaxed": {"by the learned potential": 32, "by DFT, until clearly higher": 3}, "in_PBE0-D3(BJ)": {"bonds_to_the_centre": [{"ligand": "Et", "count": 3, "distances_Å": {"P–C": 1.849}, "bond_order": 0.96, "relaxed_force_constant_N_per_m": 277, "ligand's_intrinsic_charge_e": -0.17}], "angles_degrees": {"C–P–C": [100]}, "centre's_charge_e": {"intrinsic": 0.52, "Bader": 1.49}, "dipole_moment_D": 1.33, "highest_filled_level_eV": -6.24, "orbital_gap_eV": 6.11, "zero_point_energy_kJ_per_mol": 522.0, "entropy_at_298_K_J_per_mol_K": 410, "strongest_harmonic_infrared_bands_[cm⁻¹,km/mol]": [[1494, 39], [3028, 74], [3047, 97], [3120, 114], [3124, 39]], "atoms_Å": "P 0.000 0.000 0.000; C 1.628 -0.401 -2.263; C 1.178 -1.050 -0.963; H 0.792 -0.248 -2.948; H 2.364 -1.021 -2.779; H 2.083 0.575 -2.077; H 0.724 -2.029 -1.152; H 2.044 -1.221 -0.318; C 0.795 -1.191 2.425; C -0.341 -1.140 1.415; H 1.710 -1.589 1.983; H 0.540 -1.829 3.274; H 1.022 -0.195 2.810; H -1.249 -0.773 1.901; H -0.568 -2.141 1.031; C -2.751 0.438 -0.415; C -1.536 -0.274 -0.992; H -3.007 0.058 0.576; H -3.627 0.301 -1.052; H -2.569 1.510 -0.320; H -1.722 -1.349 -1.088; H -1.331 0.104 -1.997"}}, {"species": "HF", "name": "hydrogen fluoride", "formula": "HF", "smiles": "F", "spin": "singlet"}, {"species": "PEt2F", "name": "diethylfluorophosphine", "formula": "C4H10FP", "spin": "singlet", "starts_relaxed": {"by the learned potential": 32, "by DFT, until clearly higher": 3}, "in_PBE0-D3(BJ)": {"bonds_to_the_centre": [{"ligand": "Et", "count": 2, "distances_Å": {"P–C": 1.833}, "bond_order": 0.96, "relaxed_force_constant_N_per_m": 285, "ligand's_intrinsic_charge_e": -0.18}, {"ligand": "F", "count": 1, "distances_Å": {"P–F": 1.623}, "bond_order": 0.68, "relaxed_force_constant_N_per_m": 419, "ligand's_intrinsic_charge_e": -0.53}], "angles_degrees": {"C–P–C": [99], "C–P–F": [99]}, "centre's_charge_e": {"intrinsic": 0.89, "Bader": 1.81}, "dipole_moment_D": 2.11, "highest_filled_level_eV": -6.75, "orbital_gap_eV": 6.58, "zero_point_energy_kJ_per_mol": 354.5, "entropy_at_298_K_J_per_mol_K": 372, "strongest_harmonic_infrared_bands_[cm⁻¹,km/mol]": [[750, 33], [790, 100], [1495, 29], [3051, 58], [3127, 78]], "atoms_Å": "P 0.000 0.000 0.000; C 1.489 -1.224 2.024; C 0.782 -1.500 0.706; H 2.299 -0.506 1.890; H 1.920 -2.138 2.437; H 0.800 -0.813 2.764; H -0.031 -2.221 0.847; H 1.470 -1.926 -0.031; C -1.019 0.400 -2.572; C -0.493 -0.673 -1.632; H -1.876 0.920 -2.139; H -0.250 1.146 -2.782; H -1.333 -0.031 -3.524; H 0.356 -1.205 -2.072; H -1.269 -1.418 -1.423; F 1.344 0.788 -0.455"}}, {"species": "C2H6", "name": "ethane", "formula": "C2H6", "smiles": "CC", "spin": "singlet"}], "run_times": ["search over shapes, conformers and spins, with the learned potential OrbMol-v2, 4 runs (2 to 22 atoms): 10 to 68 s each on 4 vCPUs (AMD EPYC, Intel Xeon).", "PBE0-D3(BJ) relaxations and vibrations, in the DFT code, 2 runs (16 to 22 atoms): 40 to 55 s each on 8 vCPUs (AMD EPYC).", "single points in four functionals, with PBE0's charges and bond orders, in the DFT code, 3 runs (16 to 24 atoms): 37 to 74 s each on 8 vCPUs (AMD EPYC).", "PBE0-D3(BJ) relaxations and vibrations, in the DFT code, 2 runs (2 to 8 atoms): 4 to 12 s each on 4 vCPUs (AMD EPYC).", "single points in four functionals, with PBE0's charges and bond orders, in the DFT code, 2 runs (2 to 8 atoms): 9 to 19 s each on 4 vCPUs (AMD EPYC).", "CCSD(T) in a triple-zeta basis, and MP2 in a quadruple-zeta one, in the DFT code, 2 runs (16 to 22 atoms): 48 to 223 s each on 16 vCPUs (AMD EPYC).", "CCSD(T) in a triple-zeta basis, and MP2 in a quadruple-zeta one, in the DFT code, 2 runs (2 to 8 atoms): 3 to 8 s each on 4 vCPUs (AMD EPYC).", "search for the saddle point, with the learned potential OrbMol-v2 (24 atoms): 542 s on 4 vCPUs (AMD EPYC).", "PBE0-D3(BJ) saddle search and vibrations, in the DFT code (24 atoms): 73 s on 8 vCPUs (AMD EPYC).", "CCSD(T) in a triple-zeta basis, and MP2 in a quadruple-zeta one, in the DFT code (24 atoms): 318 s on 32 vCPUs (AMD EPYC)."]}